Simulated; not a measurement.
{"formula": "Li2SrGeO2S2", "space_group": "C2", "property": "effective masses", "method": {"name": "r²SCAN without spin–orbit coupling or phonons, as the bare bands' conductivity masses, averaged over each edge's carriers at 300 K", "program": "The DFT code and BoltzTraP2 26.3.1", "known_error": "We have no test on bands as narrow as its holes', whose masses depend strongly on the functional, and whose real carriers often hop as small polarons, while in our tests the electrons' masses of 12 semiconductors were 8% off HSE06's."}, "notes": ["A carrier's mass is the harmonic mean over directions.", "The distance to the next band is the least at one k-point, among the states within 0.1 eV of the edge.", "Coordinates of k are in the reciprocal axes of the conventional cell.", "The remaining notes are on the crystal's structure and ground state.", "The gap in r²SCAN is typically 20 to 30% too narrow, by our tests."], "caution": "Some of these results are doubtful; see the notes after them.", "values": {"electron_mass_mₑ": 0.46, "electron_masses_by_direction_mₑ": {"at 11° from the normal to the ab plane": 0.42, "at 11° from a": 0.48, "along b": 0.51}, "electron_density_of_states_mass_mₑ": 0.45, "effective_density_of_conduction_states_at_300_K_per_cm3": 7.6e+18, "conduction_bottom_at": "Γ", "distance_to_the_next_conduction_band_eV": 1.53, "hole_mass_mₑ": 5.4, "hole_masses_by_direction_mₑ": {"at 13° from [101]": 4.0, "at 8° from [10−1]": 5.8, "along b": 7.5}, "hole_density_of_states_mass_mₑ": 8.5, "effective_density_of_valence_states_at_300_K_per_cm3": 6.2e+20, "valence_top_at": "near k = (1, 0, −0.39)", "distance_to_the_next_valence_band_eV": 0.04}, "structure": {"cell": {"a": 9.163, "b": 5.259, "c": 6.496, "beta": 116.74}, "sites": [["Li", "4c", 0.1735, 0, 0.522], ["Sr", "2a", 0, 0.2909, 0], ["Ge", "2b", 0, 0.5261, 0.5], ["O", "4c", 0.1331, 0.3375, 0.4383], ["S", "4c", 0.1161, 0.7745, 0.8095]], "relaxed_in": "r²SCAN", "starting_structure": "a calculated one from the Open Quantum Materials Database"}, "ground_state": {"method": "r²SCAN", "program": "dft", "energy_above_hull_meV_per_atom": 56, "magnetic_order": "none"}, "notes_on_the_results": {"notes": ["HSE06 puts the valence top at Γ, so the holes' masses may differ from these.", "The remaining notes are on the crystal's structure and ground state.", "The crystal's relaxation moved far from the starting structure."]}, "run_times": {"this_property": ["r²SCAN single point with band energies, 2 runs (8 atoms, 60 k-points): 6 s (bands at 1 k-point) and 13 s (bands at 114 k-points) on 4 vCPUs (Intel Xeon).", "r²SCAN single point with band energies, 4 runs (8 atoms, 60 k-points): from 8 s to 12 s (both of those: bands at 320 k-points) on 16 vCPUs (Intel Xeon), summing to 39 s.", "BoltzTraP2, band interpolation and Boltzmann transport (8 atoms, 4 bands, 626 irreducible k-points): 14 s on 4 vCPUs (Intel Xeon).", "Together these used 13 vCPU-minutes."]}}